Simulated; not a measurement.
{"formula": "Ti2GaC", "space_group": "P6_3/mmc", "property": "dilute substitutional solute", "of": {"solute": "Si"}, "method": {"name": "r²SCAN supercell, relaxed in a fixed cell and corrected for its strain", "program": "dft", "known_error": "In pure non-magnetic metals, plain r²SCAN missed 22 measured heats of solution by 0.13 eV on average and up to 0.5, 32 changes of volume by 0.6 Å³ and up to 3.8, with transition metals' the worst, and 18 bindings with a vacancy by 0.07 eV and up to 0.2, and all three heats at saturation were 0.3 to 0.7 eV too high; no compound was checked."}, "notes": ["One atom of Si took the place of one of Ga or C or Ti in a supercell of 96 atoms that repeats every 10.6 Å, and the atoms were relaxed in the fixed cell. Each of three unlike sites was calculated."], "values": {"replaces": "Ga", "heat_of_solution_from_its_element_eV": -0.99, "chemical_potential_of_the_replaced_atom_for_that_heat_from_its_element_eV": -0.89, "heat_of_solution_at_saturation_eV": 0.23, "change_of_volume_Å3_per_solute_atom": -3.1}, "structure": {"cell": {"a": 3.068, "c": 13.357}, "sites": [["Ti", "4f", "1/3", "2/3", 0.5855], ["Ga", "2c", "1/3", "2/3", 0.25], ["C", "2a", 0, 0, 0]], "relaxed_in": "r²SCAN", "starting_structure": "a calculated one from the Materials Project"}, "ground_state": {"method": "r²SCAN", "program": "dft", "energy_above_hull_meV_per_atom": 0, "magnetic_order": "none"}, "notes_on_the_results": {"notes": ["Its heat of solution on Ga is −0.99 eV, counted from Si (space group Fd-3m), so dissolving it gives off heat. That is for the growth of the host that favours the solute most, with a chemical potential, counted from the element at 0 K, of −0.89 eV for Ga, in equilibrium with solid Ti₃GaC₂ (structure by analogy) and solid Ti₃GaC from OQMD. The heat would be 1.78 eV on C and 2.03 eV on Ti, in the growth that favours each. So those differences needn't be site preferences. The Si prefers the site of Ga to that of C by 2.93 eV where the host is grown poorest in Ga, the site of Ga to that of C by 2.60 eV where it is poorest in C, and the site of Ga to that of Ti by 2.31 eV where it is poorest in Ti. At saturation the heat on Ga is 0.23 eV, with chemical potentials, counted from the elements at 0 K, of −0.51 eV for Si and −0.18 eV for Ga, in equilibrium with solid TiSi from the Materials Project and solid Ti₃GaC₂ (structure by analogy). That heat depends on how stable solid Ti₃GaC₂ really is, for which only a predicted structure was used. The higher the heat at saturation, the less dissolves.", "With the Si on Ga, relaxing moves the nearest atoms: 6 Ti by 0.02 Å inwards; 6 Ga by 0.02 Å outwards. The Si stays on the site, and as nearest neighbours has 6 Ti at 2.80 Å and 6 Ga at 3.09 Å. By the cell's stress and the host's bulk modulus, each atom of Si would shrink the crystal by 3.1 Å³, or 23% of a mean atom's volume. This state has no moments, and no run started with one on the solute.", "On C the Si would change the volume by +12.3 Å³, and has 6 Ti at 2.32 Å. On Ti it would change the volume by −4.4 Å³, and has 3 C at 1.97 Å.", "No site between the atoms was calculated. Each cell was relaxed again after the Si had been pushed 0.3 Å off its place, so that no symmetry could hold it. That gained no more than 0.02 eV. A lower form may still have been missed. Zero-point motion and the entropy of vibrations are left out."]}, "run_times": {"this_property": ["Choice of a supercell: 2 s on 16 vCPUs (Intel Xeon).", "r²SCAN single point, 3 runs (8 atoms, 2,160 k-points): 14 to 18 s each on 4 vCPUs (AMD EPYC), summing to 49 s.", "r²SCAN single point, 6 runs (96 atoms): from 67 s (18 k-points, spin-polarised) to 4.4 min (180 k-points) on 16 vCPUs, summing to 17 min.", "r²SCAN relaxation in a fixed cell, 9 runs (96 atoms, 18 k-points): from 42 s (4 steps) to 2.9 min (5 steps) on 16 vCPUs (AMD EPYC), summing to 15 min.", "Together these used 8.5 vCPU-hours.", "Its runs, timed or not, include those on the perfect crystal, but not any shared ones behind its elements' energies and its competing phases."]}}